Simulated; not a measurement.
{"formula": "Ba7Ti(BO3)6", "space_group": "R-3", "property": "relaxed structure and formation energy", "method": {"name": "r²SCAN", "program": "dft", "known_error": "On oxides and halides in our tests, it missed measured formation enthalpies by 0.07 eV per atom and volumes by 1% on average. Its competing phases and elements may have used any of our builds. Put on one zero, their energies agreed within 0.13 meV per atom in nine of ten, but about one magnetic run in fifty ended in another state."}, "notes": ["A learned potential took the relaxation's first steps, and DFT finished it. No distortion of lower symmetry was looked for, except any that an order of spins or orbitals brings, so the crystal may be unstable against one.", "The hull is built from a list of measured and predicted phases of these elements, in the same method. Most of those were relaxed by a learned potential and then loosely by DFT, which in a few left the potential's cell as it was.", "In our tests the cohesive energies of 22 transition metals missed by 0.4 eV per atom on average, and a compound carries its elements' errors in proportion.", "A label such as Ba1 counts that element's sites, in the structure's order.", "Our list of phases has no other structure of this formula, so none was compared.", "In a wide-gap oxide of Ti, V, Nb, Ta, Mo or W, the gap in r²SCAN is typically 0 to 15% below the measured edge of absorption, by our tests."], "values": {"formation_energy_eV_per_atom": -3.052, "energy_above_hull_meV_per_atom": 0, "cohesive_energy_eV_per_atom": 6.4, "band_gap_eV": 3.07, "gap_is_direct": false, "least_direct_gap_eV": 3.09, "density_g_per_cm3": 4.8, "volume_Å3_per_atom": 14.73, "magnetic_order": "none", "dimensions_of_bonding": 3, "is_polar": false, "nearest_neighbours_Å": {"B–O": 1.37, "Ti–O": 1.97, "Ba–O": 2.61}, "neighbours": {"Ba1": "6 O at 2.65 Å [BaO₆ octahedron, angles 86 to 94°]", "Ba2": "9 O at 2.61 to 3.10 Å", "Ti": "6 O at 1.97 Å [TiO₆ octahedron, angles 87 to 93°]", "B": "3 O (2 at 1.37 and 1 at 1.42 Å)", "O1": "1 B at 1.37 Å and 4 Ba at 2.79 to 3.10 Å", "O2": "1 B at 1.42 Å, 1 Ti at 1.97 Å (B–O–Ti 145°) and 3 Ba (1 at 2.80, 1 at 2.94 and 1 at 3.07 Å)", "O3": "1 B at 1.37 Å and 3 Ba (1 at 2.61, 1 at 2.65 and 1 at 2.66 Å)"}, "shortest_distances_of_other_pairs_Å": {"Ba–B": 3.11, "Ba–Ti": 3.62}, "lowest_mixture_of_other_formulas": [{"formula": "Ba3(BO3)2", "space_group": "C2/c", "share_of_atoms": 0.516, "formation_energy_eV_per_atom": -3.026, "structure_is_from": "our own calculations"}, {"formula": "BaB2O4", "space_group": "P2_1/c", "share_of_atoms": 0.328, "formation_energy_eV_per_atom": -2.903, "structure_is_from": "our own calculations"}, {"formula": "BaTiO3", "space_group": "R3m", "share_of_atoms": 0.156, "formation_energy_eV_per_atom": -3.408, "structure_is_from": "the Materials Project"}], "energy_above_that_mixture_meV_per_atom": -7}, "structure": {"cell": {"a": 13.055, "c": 9.579}, "sites": [["Ba", "3a", 0, 0, 0], ["Ba", "18f", 0.0403, 0.4707, 0.3031], ["Ti", "3b", 0, 0, 0.5], ["B", "18f", 0.0595, 0.1908, 0.2521], ["O", "18f", 0.0079, 0.2544, 0.2098], ["O", "18f", 0.0362, 0.1411, 0.388], ["O", "18f", 0.0386, 0.8633, 0.1707]], "relaxed_in": "r²SCAN", "before_relaxation": {"source": "a guess, made by putting other elements into another crystal's structure, and relaxing or resizing it with learned potentials", "space_group": "R-3", "cell": {"a": 13.057, "c": 9.566}, "sites": [["Ba", "3a", 0, 0, 0], ["Ba", "18f", 0.039, 0.4698, 0.3037], ["Ti", "3b", 0, 0, 0.5], ["B", "18f", 0.0582, 0.1899, 0.2518], ["O", "18f", 0.0062, 0.2528, 0.2075], ["O", "18f", 0.0343, 0.1406, 0.3878], ["O", "18f", 0.0388, 0.8637, 0.1715]]}}, "notes_on_the_results": {"notes": ["Through its 6 O, Ba1 shares corners with 12 Ba (Ba–O–Ba 109 to 132°) and 6 B. Through its 9 O, Ba2 shares faces with 2 Ba and 1 Ti, edges with 5 Ba and 3 B, and corners with 6 Ba and 3 B. Through its 6 O, Ti shares faces with 6 Ba, and corners with 6 B. Through its 3 O, B shares edges with 3 Ba, and corners with 4 Ba and 1 Ti.", "The formation energy is relative to bcc Ba, ω-Ti (lower in r²SCAN than its usual form), α-rhombohedral B and O₂ molecules.", "The BaB₂O₄ in the mixture lies 8 meV per atom below a measured form, which is in space group R3c (COD 2015570).", "The relaxed crystal is itself among the listed phases, one built by analogy with a form of Ba₇SnB₆O₁₈.", "No moments survive from a start with parallel spins.", "The band gap is indirect, from a point near k = (0.12, 0.53, 0.18) to Γ. The least direct gap lies at a point near k = (0.04, 0.41, 0.14). Here k is in the reciprocal axes of the conventional cell."]}, "run_times": {"relaxation_and_ground_state": ["The learned potential PET-MAD, first guess at the structure, which DFT may not use (32 atoms): 10 s on 4 vCPUs (Intel Xeon).", "r²SCAN single point, 2 runs (32 atoms): 10 s (3×3×3 k-mesh, spin-polarised) and 10 s (100 k-points) on 16 vCPUs (AMD EPYC).", "r²SCAN relaxation (32 atoms, 3×3×3 k-mesh, 6 steps): 12 s on 16 vCPUs (AMD EPYC).", "r²SCAN single point with band energies, 3 runs (32 atoms, 3×3×3 k-mesh): from 13 s (bands at 41 k-points) to 21 s (bands at 48 k-points) on 16 vCPUs (AMD EPYC), summing to 49 s.", "Together these used 22 vCPU-minutes."]}}